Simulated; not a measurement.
{"material": "amorphous Ta₂Zr₂O₉ on InAlAs₂", "family": "amorphous insulators on silicon, germanium and other cubic channels", "design": {"channel": "InAlAs2", "host": "Ta", "guest": "Zr", "share": 0.5, "nitrogen": 0}, "what": "one periodic stack of amorphous Ta₂Zr₂O₉ and InAlAs₂(001), with two interfaces", "formula": "Al24In24Ta20Zr20As40O102", "method": "A stack is periodic, with two abrupt interfaces on InAlAs₂(001), and has no native oxide, interlayer, hydrogen or fixed charge. Both of the channel's faces end in Al and In. The insulator has just enough extra anions to take the electrons of the faces' cut bonds. The channel is an unstrained, ordered cell of eight atoms, and not a random alloy. The insulator was melted and quenched between the faces by the learned potential PET-MAD, with every mass set to 25 u, under restraints that keep the channel whole, its back bonds free of anions, the anions apart and the film unpolarised. Then r²SCAN relaxed it for up to about eight steps at one k-point, with the channel's inner planes held, and lined up the two sides by the potentials at their atoms. The insulator's edges are medians over 6 cells of the glass alone, which PET-MAD quenched and r²SCAN relaxed. They are from PBE0 with 1/ε∞ of exact exchange, in one snapshot of PET-MAD's zero-point and 300 K vibrations. The channel's edges are HSE06's at r²SCAN's lattice, with the valence edge raised as spin–orbit coupling raises r²SCAN's. The code is our DFT code, but for the channel's lattice and spin–orbit shift and the glass's ε∞, which are VASP's.", "check_against_measurements": {"summary": "This method failed its check, against internal photoemission from one group on 12 channels and photoemission from seven groups on silicon. Between channels, a change in the insulator's conduction edge over the channel's valence edge was 0.68 eV off (root mean square), where 0.5 was allowed and predicting no change gives 0.70. A change of insulator was 0.69 eV off for electrons, against 0.64, and 0.87 for holes, against 0.92. Without silica, both were about twice as far off as predicting no change. Against internal photoemission, the conduction edges of insulators other than silica lay 0.5 eV too low on silicon, on average, and 0.5 eV too high on germanium. Barriers for holes were 0.7 eV too high on average, and Al₂O₃'s and HfO₂'s on silicon 0.9 to 2.3 eV too high. Nine of the alloy channels weren't compared, SiGe among them. The channel's gap, which the barrier for electrons subtracts, is unchecked, as are the density, the permittivity and the bonds.", "properties": {}}, "caveats": ["The potential feels no long-range field, and it sets where the ions near the interface end up, and so the interface's dipole. Melting eight pairs again in r²SCAN moved their mean barriers by up to 0.7 eV, and the standard errors leave that out.", "A stack has a gap if r²SCAN gives it over 0.3 eV at its one k-point. The others are averaged in, and the mean is unsound if they are the majority.", "By our own rule, a cell is partly crystallised if its cations' strongest Bragg peak is over half a perfect crystal's. Glassy ones have 0.15 to 0.4 of it, and some lie between.", "The hybrid's gaps of these glasses can miss those of real films by about 2 eV either way. Silica's is 9.9 eV against a measured 8.9 (Afanas'ev and Stesmans, 2000)."], "this_stack": {"electron_barrier_ev": 1.363, "hole_barrier_ev": 2.828, "r2scan_gap_at_one_k_point_ev": 1.583}, "mean_of_all_stacks": {"electron_barrier_ev": 1.15, "hole_barrier_ev": 3.04, "percent_with_a_gap": 100.0}, "partly_crystallised": false, "strongest_bragg_peak_of_the_cations": 0.25, "mean_atom_of_the_channel_faces": {"bonds_to_insulator_anions": 2.188, "bonds_to_insulator_cations": 0.125, "bonds_along_the_face": 0.0, "share_with_under_four_bonds": 0.062}, "largest_force_left_ev_angstrom": 0.115, "quench_ps": 13.8, "structure_from_learned_potential": {"lattice_angstrom": [[11.771, 0.0, 0.0], [0.0, 11.771, 0.0], [0.0, 0.0, 32.484]], "sites_fractional": [["Al", 0.0031, 0.0222, 0.4476], ["In", 0.2555, 0.3015, 0.4645], ["Al", 0.9868, 0.5147, 0.45], ["In", 0.2074, 0.7093, 0.4378], ["Al", 0.5146, 0.0609, 0.4628], ["In", 0.753, 0.2635, 0.4609], ["Al", 0.5056, 0.5126, 0.4633], ["In", 0.72, 0.7315, 0.4429], ["As", 0.1093, 0.3816, 0.4102], ["As", 0.3743, 0.1465, 0.4162], ["As", 0.1073, 0.8821, 0.406], ["As", 0.3896, 0.6247, 0.4088], ["As", 0.6086, 0.373, 0.4123], ["As", 0.8791, 0.1404, 0.4063], ["As", 0.6045, 0.8997, 0.4123], ["As", 0.8813, 0.6316, 0.4015], ["Al", 0.0013, 0.2539, 0.3623], ["In", 0.2581, 0.0083, 0.3648], ["Al", 0.9976, 0.7519, 0.3597], ["In", 0.2506, 0.4987, 0.3629], ["Al", 0.5009, 0.2508, 0.3654], ["In", 0.7495, 0.0019, 0.3635], ["Al", 0.5004, 0.7603, 0.3649], ["In", 0.7415, 0.4921, 0.3642], ["As", 0.1142, 0.125, 0.3171], ["As", 0.3858, 0.375, 0.3171], ["As", 0.1142, 0.625, 0.3171], ["As", 0.3858, 0.875, 0.3171], ["As", 0.6142, 0.125, 0.3171], ["As", 0.8858, 0.375, 0.3171], ["As", 0.6142, 0.625, 0.3171], ["As", 0.8858, 0.875, 0.3171], ["Al", 0.0, 0.0, 0.2718], ["In", 0.25, 0.25, 0.2718], ["Al", 0.0, 0.5, 0.2718], ["In", 0.25, 0.75, 0.2718], ["Al", 0.5, 0.0, 0.2718], ["In", 0.75, 0.25, 0.2718], ["Al", 0.5, 0.5, 0.2718], ["In", 0.75, 0.75, 0.2718], ["As", 0.1142, 0.375, 0.2265], ["As", 0.3858, 0.125, 0.2265], ["As", 0.1142, 0.875, 0.2265], ["As", 0.3858, 0.625, 0.2265], ["As", 0.6142, 0.375, 0.2265], ["As", 0.8858, 0.125, 0.2265], ["As", 0.6142, 0.875, 0.2265], ["As", 0.8858, 0.625, 0.2265], ["Al", 0.0, 0.25, 0.1812], ["In", 0.25, 0.0, 0.1812], ["Al", 0.0, 0.75, 0.1812], ["In", 0.25, 0.5, 0.1812], ["Al", 0.5, 0.25, 0.1812], ["In", 0.75, 0.0, 0.1812], ["Al", 0.5, 0.75, 0.1812], ["In", 0.75, 0.5, 0.1812], ["As", 0.1142, 0.125, 0.1359], ["As", 0.3858, 0.375, 0.1359], ["As", 0.1142, 0.625, 0.1359], ["As", 0.3858, 0.875, 0.1359], ["As", 0.6142, 0.125, 0.1359], ["As", 0.8858, 0.375, 0.1359], ["As", 0.6142, 0.625, 0.1359], ["As", 0.8858, 0.875, 0.1359], ["Al", 0.0044, 0.994, 0.0928], ["In", 0.258, 0.2444, 0.0892], ["Al", 0.9942, 0.499, 0.0918], ["In", 0.2466, 0.7548, 0.0918], ["Al", 0.5019, 0.0039, 0.0886], ["In", 0.7435, 0.2545, 0.0881], ["Al", 0.5011, 0.4934, 0.0899], ["In", 0.7475, 0.7529, 0.0891], ["As", 0.1052, 0.3679, 0.0496], ["As", 0.4016, 0.1329, 0.0411], ["As", 0.111, 0.8722, 0.0441], ["As", 0.3806, 0.6224, 0.0492], ["As", 0.6063, 0.3728, 0.0381], ["As", 0.8852, 0.1138, 0.0511], ["As", 0.6188, 0.8837, 0.0411], ["As", 0.8774, 0.615, 0.0455], ["Al", 0.0083, 0.2221, 0.0056], ["In", 0.2455, 0.0157, 0.0055], ["Al", 0.9979, 0.7329, 0.001], ["In", 0.2138, 0.5253, 0.0112], ["Al", 0.4901, 0.2928, 0.9768], ["In", 0.8072, 0.9635, 0.9989], ["Al", 0.4859, 0.7516, 0.0041], ["In", 0.7055, 0.5369, 0.9975], ["O", 0.1501, 0.0499, 0.8648], ["O", 0.7393, 0.0604, 0.7996], ["O", 0.2979, 0.1942, 0.7072], ["O", 0.4952, 0.9111, 0.8295], ["Ta", 0.5773, 0.6384, 0.563], ["O", 0.0848, 0.6144, 0.4748], ["O", 0.2707, 0.8315, 0.8796], ["Ta", 0.1023, 0.6431, 0.5356], ["O", 0.8804, 0.9687, 0.8673], ["O", 0.6428, 0.2766, 0.6019], ["O", 0.9225, 0.9634, 0.4877], ["O", 0.0539, 0.8788, 0.9155], ["Ta", 0.8634, 0.8614, 0.5291], ["O", 0.6576, 0.6379, 0.73], ["O", 0.4724, 0.9715, 0.5029], ["Ta", 0.3581, 0.4651, 0.5398], ["Ta", 0.8296, 0.1022, 0.8418], ["O", 0.5556, 0.7729, 0.5359], ["O", 0.5478, 0.2003, 0.9356], ["O", 0.0928, 0.6172, 0.8596], ["O", 0.5007, 0.833, 0.7262], ["Zr", 0.9653, 0.6826, 0.8244], ["Zr", 0.1824, 0.4961, 0.8231], ["O", 0.2665, 0.4578, 0.595], ["O", 0.9001, 0.0168, 0.9452], ["O", 0.106, 0.0114, 0.6999], ["Zr", 0.657, 0.6248, 0.8019], ["O", 0.8441, 0.1756, 0.5102], ["Zr", 0.9914, 0.8724, 0.7089], ["Zr", 0.2291, 0.0694, 0.663], ["O", 0.8266, 0.6285, 0.7982], ["Ta", 0.6726, 0.7873, 0.7267], ["O", 0.496, 0.3626, 0.8766], ["Zr", 0.4888, 0.3614, 0.8114], ["O", 0.7949, 0.3448, 0.675], ["O", 0.8667, 0.7942, 0.5839], ["O", 0.468, 0.4335, 0.9584], ["O", 0.4851, 0.7329, 0.9097], ["O", 0.2565, 0.0112, 0.9391], ["O", 0.4572, 0.3266, 0.5511], ["O", 0.8099, 0.2546, 0.8632], ["Ta", 0.9795, 0.1211, 0.5275], ["Zr", 0.0588, 0.8633, 0.5978], ["O", 0.7023, 0.3441, 0.5222], ["Ta", 0.0506, 0.0943, 0.7609], ["Zr", 0.3828, 0.1245, 0.9135], ["Ta", 0.6574, 0.2673, 0.659], ["O", 0.1003, 0.2302, 0.7357], ["O", 0.9788, 0.1445, 0.8129], ["O", 0.2571, 0.5979, 0.5291], ["O", 0.7218, 0.935, 0.5398], ["Ta", 0.2542, 0.2906, 0.7548], ["O", 0.6318, 0.1238, 0.679], ["Ta", 0.891, 0.8594, 0.913], ["Zr", 0.5662, 0.0654, 0.821], ["O", 0.0402, 0.7932, 0.5337], ["Ta", 0.5604, 0.9394, 0.5495], ["O", 0.9819, 0.4972, 0.7021], ["O", 0.5667, 0.0963, 0.5653], ["O", 0.7485, 0.5807, 0.9383], ["O", 0.8411, 0.4121, 0.5967], ["O", 0.3963, 0.0188, 0.6756], ["O", 0.9022, 0.728, 0.8812], ["O", 0.1616, 0.0011, 0.7801], ["O", 0.61, 0.2463, 0.8238], ["Zr", 0.7951, 0.753, 0.6389], ["Zr", 0.3506, 0.4005, 0.9175], ["O", 0.2553, 0.2537, 0.8869], ["O", 0.4715, 0.9752, 0.9172], ["O", 0.3168, 0.401, 0.8069], ["O", 0.2131, 0.1955, 0.6231], ["O", 0.7233, 0.8315, 0.9208], ["Zr", 0.2834, 0.6204, 0.624], ["O", 0.0364, 0.8287, 0.8128], ["Zr", 0.156, 0.3219, 0.5913], ["O", 0.1983, 0.4385, 0.7438], ["O", 0.894, 0.4369, 0.4805], ["O", 0.0141, 0.1996, 0.8974], ["Zr", 0.4735, 0.1556, 0.7137], ["O", 0.7154, 0.5768, 0.5431], ["Ta", 0.6495, 0.691, 0.918], ["O", 0.8626, 0.6018, 0.6452], ["O", 0.5028, 0.5347, 0.5191], ["O", 0.1836, 0.95, 0.6199], ["Zr", 0.1799, 0.8963, 0.8301], ["Zr", 0.0717, 0.0455, 0.9267], ["Ta", 0.4543, 0.8181, 0.7855], ["O", 0.1018, 0.1243, 0.9829], ["O", 0.2115, 0.2029, 0.8015], ["O", 0.7165, 0.3467, 0.9218], ["O", 0.3745, 0.7425, 0.6496], ["O", 0.4932, 0.9055, 0.5998], ["O", 0.2616, 0.5121, 0.88], ["Zr", 0.1125, 0.5622, 0.9182], ["Zr", 0.8893, 0.3289, 0.9161], ["O", 0.6487, 0.8392, 0.6673], ["O", 0.9981, 0.5374, 0.5498], ["O", 0.034, 0.2408, 0.558], ["O", 0.9804, 0.4683, 0.9138], ["O", 0.9163, 0.2874, 0.9723], ["O", 0.0831, 0.5897, 0.7823], ["Ta", 0.9026, 0.4459, 0.6486], ["O", 0.0449, 0.3931, 0.631], ["O", 0.6774, 0.0945, 0.8752], ["O", 0.2156, 0.4594, 0.9525], ["O", 0.0844, 0.3677, 0.8383], ["O", 0.3747, 0.4327, 0.4778], ["O", 0.615, 0.6026, 0.4516], ["O", 0.8182, 0.7468, 0.4967], ["O", 0.3535, 0.2513, 0.956], ["O", 0.5297, 0.3165, 0.6843], ["O", 0.9301, 0.999, 0.7453], ["O", 0.3723, 0.8194, 0.9781], ["Ta", 0.383, 0.8483, 0.9201], ["O", 0.0969, 0.6481, 0.9743], ["O", 0.4773, 0.672, 0.7996], ["O", 0.2104, 0.5753, 0.6762], ["O", 0.5951, 0.4714, 0.7933], ["O", 0.5873, 0.673, 0.9776], ["O", 0.5909, 0.1717, 0.4881], ["O", 0.4436, 0.1375, 0.8572], ["O", 0.1501, 0.7013, 0.5938], ["Ta", 0.6305, 0.2548, 0.8865], ["O", 0.4236, 0.2762, 0.759], ["Zr", 0.8288, 0.4603, 0.5381], ["O", 0.9628, 0.8561, 0.6483], ["O", 0.0797, 0.1147, 0.4816], ["Ta", 0.589, 0.2456, 0.5455], ["Ta", 0.1064, 0.5697, 0.7217], ["O", 0.9746, 0.9928, 0.5649], ["O", 0.6522, 0.6428, 0.8633], ["O", 0.5133, 0.0653, 0.7613], ["O", 0.4336, 0.5813, 0.5871], ["O", 0.655, 0.8088, 0.7834], ["O", 0.8289, 0.7969, 0.7068], ["O", 0.2357, 0.3462, 0.5294], ["Ta", 0.1317, 0.2163, 0.8535], ["O", 0.6528, 0.6855, 0.6109], ["Zr", 0.4766, 0.8683, 0.6602], ["O", 0.2975, 0.8271, 0.7911], ["O", 0.0756, 0.73, 0.719], ["O", 0.8959, 0.8098, 0.9736]]}, "structure_after_r2scan": {"lattice_angstrom": [[11.771, 0.0, 0.0], [0.0, 11.771, 0.0], [0.0, 0.0, 32.484]], "sites_fractional": [["Al", 0.0073, 0.0147, 0.4456], ["In", 0.2563, 0.2909, 0.4624], ["Al", 0.9863, 0.5049, 0.4482], ["In", 0.2081, 0.7045, 0.4375], ["Al", 0.5183, 0.0536, 0.4607], ["In", 0.7685, 0.2622, 0.4595], ["Al", 0.5076, 0.5032, 0.4607], ["In", 0.7213, 0.7256, 0.443], ["As", 0.1116, 0.3756, 0.4091], ["As", 0.3756, 0.1413, 0.4153], ["As", 0.1098, 0.8756, 0.4047], ["As", 0.3897, 0.6228, 0.4089], ["As", 0.6136, 0.3637, 0.4129], ["As", 0.8836, 0.1356, 0.4052], ["As", 0.6074, 0.8954, 0.4122], ["As", 0.8811, 0.6269, 0.4011], ["Al", 0.0017, 0.2524, 0.3613], ["In", 0.2572, 0.0066, 0.3641], ["Al", 0.9959, 0.7487, 0.3592], ["In", 0.2504, 0.4986, 0.3626], ["Al", 0.5008, 0.2487, 0.365], ["In", 0.7492, 0.0004, 0.3631], ["Al", 0.5004, 0.7584, 0.3646], ["In", 0.7397, 0.4897, 0.3639], ["As", 0.1142, 0.125, 0.3171], ["As", 0.3858, 0.375, 0.3171], ["As", 0.1142, 0.625, 0.3171], ["As", 0.3858, 0.875, 0.3171], ["As", 0.6142, 0.125, 0.3171], ["As", 0.8858, 0.375, 0.3171], ["As", 0.6142, 0.625, 0.3171], ["As", 0.8858, 0.875, 0.3171], ["Al", 0.0, 0.0, 0.2718], ["In", 0.25, 0.25, 0.2718], ["Al", 0.0, 0.5, 0.2718], ["In", 0.25, 0.75, 0.2718], ["Al", 0.5, 0.0, 0.2718], ["In", 0.75, 0.25, 0.2718], ["Al", 0.5, 0.5, 0.2718], ["In", 0.75, 0.75, 0.2718], ["As", 0.1142, 0.375, 0.2265], ["As", 0.3858, 0.125, 0.2265], ["As", 0.1142, 0.875, 0.2265], ["As", 0.3858, 0.625, 0.2265], ["As", 0.6142, 0.375, 0.2265], ["As", 0.8858, 0.125, 0.2265], ["As", 0.6142, 0.875, 0.2265], ["As", 0.8858, 0.625, 0.2265], ["Al", 0.0, 0.25, 0.1812], ["In", 0.25, 0.0, 0.1812], ["Al", 0.0, 0.75, 0.1812], ["In", 0.25, 0.5, 0.1812], ["Al", 0.5, 0.25, 0.1812], ["In", 0.75, 0.0, 0.1812], ["Al", 0.5, 0.75, 0.1812], ["In", 0.75, 0.5, 0.1812], ["As", 0.1142, 0.125, 0.1359], ["As", 0.3858, 0.375, 0.1359], ["As", 0.1142, 0.625, 0.1359], ["As", 0.3858, 0.875, 0.1359], ["As", 0.6142, 0.125, 0.1359], ["As", 0.8858, 0.375, 0.1359], ["As", 0.6142, 0.625, 0.1359], ["As", 0.8858, 0.875, 0.1359], ["Al", 0.0059, 0.9928, 0.0919], ["In", 0.26, 0.2425, 0.0892], ["Al", 0.9968, 0.4971, 0.0912], ["In", 0.2499, 0.7518, 0.0917], ["Al", 0.5038, 0.0021, 0.0883], ["In", 0.7471, 0.251, 0.0884], ["Al", 0.5029, 0.4923, 0.0896], ["In", 0.7506, 0.7508, 0.0891], ["As", 0.1083, 0.3659, 0.0481], ["As", 0.4071, 0.1343, 0.0411], ["As", 0.1166, 0.8712, 0.0433], ["As", 0.3853, 0.6213, 0.0485], ["As", 0.6129, 0.3724, 0.0379], ["As", 0.8875, 0.1127, 0.0491], ["As", 0.6243, 0.8827, 0.0404], ["As", 0.8838, 0.6165, 0.0446], ["Al", 0.0138, 0.2191, 0.0041], ["In", 0.2536, 0.0139, 0.0053], ["Al", 0.0074, 0.732, 0.9998], ["In", 0.2184, 0.5243, 0.0107], ["Al", 0.509, 0.2978, 0.9744], ["In", 0.8129, 0.9605, 0.9965], ["Al", 0.4939, 0.7486, 0.0036], ["In", 0.7142, 0.5374, 0.9971], ["O", 0.1635, 0.047, 0.8634], ["O", 0.7513, 0.0595, 0.7977], ["O", 0.311, 0.18, 0.7061], ["O", 0.5203, 0.9066, 0.832], ["Ta", 0.5841, 0.6243, 0.5599], ["O", 0.0856, 0.6021, 0.4734], ["O", 0.2838, 0.8303, 0.879], ["Ta", 0.1089, 0.6277, 0.5336], ["O", 0.8928, 0.9653, 0.8655], ["O", 0.6437, 0.2599, 0.6017], ["O", 0.9288, 0.9527, 0.4857], ["O", 0.0667, 0.8777, 0.9144], ["Ta", 0.8757, 0.8451, 0.5264], ["O", 0.667, 0.6333, 0.7289], ["O", 0.4799, 0.9627, 0.501], ["Ta", 0.3662, 0.4493, 0.5379], ["Ta", 0.8451, 0.099, 0.8393], ["O", 0.5604, 0.7574, 0.5322], ["O", 0.566, 0.2024, 0.9341], ["O", 0.1058, 0.6108, 0.8561], ["O", 0.5136, 0.8274, 0.721], ["Zr", 0.9783, 0.6797, 0.8219], ["Zr", 0.1939, 0.4894, 0.8198], ["O", 0.2739, 0.4437, 0.593], ["O", 0.9113, 0.0146, 0.9434], ["O", 0.1134, 0.0042, 0.6981], ["Zr", 0.665, 0.6287, 0.8001], ["O", 0.848, 0.1631, 0.5093], ["Zr", 0.9995, 0.8614, 0.7058], ["Zr", 0.2386, 0.0581, 0.6607], ["O", 0.8354, 0.6343, 0.7966], ["Ta", 0.6823, 0.7821, 0.7224], ["O", 0.51, 0.3596, 0.8734], ["Zr", 0.5016, 0.3576, 0.8086], ["O", 0.8028, 0.3268, 0.6734], ["O", 0.8827, 0.7764, 0.5811], ["O", 0.4896, 0.4357, 0.9538], ["O", 0.4964, 0.7348, 0.9098], ["O", 0.2695, 0.0126, 0.9383], ["O", 0.4622, 0.3114, 0.5501], ["O", 0.8255, 0.2509, 0.8608], ["Ta", 0.984, 0.1086, 0.5258], ["Zr", 0.0706, 0.8504, 0.5951], ["O", 0.71, 0.3316, 0.5222], ["Ta", 0.059, 0.0843, 0.7572], ["Zr", 0.3986, 0.1243, 0.9139], ["Ta", 0.6648, 0.248, 0.6581], ["O", 0.1148, 0.2221, 0.7348], ["O", 0.9908, 0.1376, 0.8098], ["O", 0.2628, 0.5834, 0.5274], ["O", 0.7315, 0.9114, 0.5372], ["Ta", 0.2681, 0.2811, 0.753], ["O", 0.6384, 0.1044, 0.6794], ["Ta", 0.904, 0.8557, 0.9112], ["Zr", 0.5812, 0.0615, 0.8215], ["O", 0.0535, 0.7809, 0.5309], ["Ta", 0.5698, 0.9248, 0.5462], ["O", 0.9881, 0.4835, 0.7005], ["O", 0.5917, 0.0796, 0.5619], ["O", 0.7594, 0.581, 0.9377], ["O", 0.8449, 0.3961, 0.5953], ["O", 0.4053, 0.0057, 0.6732], ["O", 0.9185, 0.725, 0.8793], ["O", 0.1703, 0.9981, 0.7786], ["O", 0.6233, 0.2433, 0.8215], ["Zr", 0.8053, 0.7403, 0.6352], ["Zr", 0.3667, 0.4015, 0.9151], ["O", 0.2698, 0.2524, 0.8859], ["O", 0.4854, 0.9763, 0.9194], ["O", 0.3313, 0.3969, 0.8026], ["O", 0.22, 0.1848, 0.6216], ["O", 0.7361, 0.8295, 0.9193], ["Zr", 0.2913, 0.6059, 0.6216], ["O", 0.0548, 0.8234, 0.8111], ["Zr", 0.1613, 0.3097, 0.589], ["O", 0.2077, 0.429, 0.742], ["O", 0.8948, 0.42, 0.4778], ["O", 0.0292, 0.1971, 0.8952], ["Zr", 0.4824, 0.1344, 0.7137], ["O", 0.7237, 0.5636, 0.54], ["Ta", 0.6603, 0.69, 0.9168], ["O", 0.8681, 0.587, 0.6428], ["O", 0.5104, 0.5192, 0.5165], ["O", 0.195, 0.9362, 0.6189], ["Zr", 0.1952, 0.8957, 0.8295], ["Zr", 0.0817, 0.0443, 0.9261], ["Ta", 0.4753, 0.8359, 0.7824], ["O", 0.1098, 0.1219, 0.982], ["O", 0.2321, 0.1971, 0.8008], ["O", 0.7328, 0.3512, 0.9176], ["O", 0.3836, 0.7286, 0.6462], ["O", 0.4984, 0.895, 0.596], ["O", 0.2751, 0.5075, 0.8762], ["Zr", 0.131, 0.5659, 0.9158], ["Zr", 0.9063, 0.3291, 0.9131], ["O", 0.6589, 0.8279, 0.6621], ["O", 0.0054, 0.5205, 0.5482], ["O", 0.0385, 0.2284, 0.5567], ["O", 0.0051, 0.4637, 0.9128], ["O", 0.9258, 0.2828, 0.9688], ["O", 0.0916, 0.5818, 0.7794], ["Ta", 0.9077, 0.4311, 0.6472], ["O", 0.05, 0.3808, 0.6291], ["O", 0.6919, 0.0939, 0.8737], ["O", 0.2407, 0.4712, 0.9507], ["O", 0.0967, 0.3601, 0.8351], ["O", 0.3775, 0.4212, 0.4764], ["O", 0.6146, 0.5973, 0.4494], ["O", 0.8339, 0.7291, 0.4941], ["O", 0.3715, 0.2553, 0.9548], ["O", 0.5381, 0.2967, 0.6842], ["O", 0.9385, 0.9863, 0.7431], ["O", 0.3799, 0.8165, 0.9774], ["Ta", 0.3942, 0.85, 0.9202], ["O", 0.1058, 0.6467, 0.973], ["O", 0.4936, 0.6867, 0.7948], ["O", 0.217, 0.5616, 0.6736], ["O", 0.6052, 0.4733, 0.7929], ["O", 0.5974, 0.6725, 0.977], ["O", 0.5897, 0.1665, 0.4862], ["O", 0.4583, 0.1336, 0.8571], ["O", 0.1574, 0.6868, 0.5919], ["Ta", 0.6464, 0.2553, 0.8843], ["O", 0.4386, 0.258, 0.7586], ["Zr", 0.837, 0.4472, 0.5372], ["O", 0.9736, 0.8468, 0.6452], ["O", 0.0833, 0.107, 0.4798], ["Ta", 0.5963, 0.2321, 0.5431], ["Ta", 0.1131, 0.5575, 0.719], ["O", 0.9838, 0.9789, 0.5628], ["O", 0.6628, 0.643, 0.8619], ["O", 0.5131, 0.0334, 0.7624], ["O", 0.4424, 0.5643, 0.5847], ["O", 0.6714, 0.8164, 0.7783], ["O", 0.8389, 0.7869, 0.7019], ["O", 0.2411, 0.3326, 0.5278], ["Ta", 0.149, 0.2124, 0.8519], ["O", 0.6612, 0.6737, 0.6071], ["Zr", 0.4855, 0.8553, 0.6561], ["O", 0.3196, 0.8431, 0.7902], ["O", 0.0832, 0.7183, 0.7153], ["O", 0.9063, 0.809, 0.9719]]}, "definitions": "The barrier for holes is the channel's valence edge less the insulator's, and that for electrons is the insulator's conduction edge less the channel's. By our own rule, the glass's valence edge passes over one filled level for every 20 anions, which in oxides usually puts it 0.2 to 0.7 eV under the highest, and with nitrogen can put it further. Its conduction edge passes over up to as many empty levels that are spread over fewer than ten atoms.", "run_times": ["r²SCAN and HSE06 on the channel's crystal in our DFT code (8 atoms): 322 s on 16 vCPUs (Intel Xeon).", "melt, quench and vibrations of the glass with PET-MAD, 6 runs (104 atoms): 978 to 2,252 s each on 4 vCPUs (AMD EPYC, Intel Xeon).", "r²SCAN relaxation of the glass in our DFT code, 6 runs (104 atoms): 138 to 628 s each on 16 vCPUs (AMD EPYC, Intel Xeon).", "levels of the glass in our DFT code, once with HSE06 and twice with dielectric-dependent PBE0, 6 runs (104 atoms): 210 to 450 s each on 16 vCPUs (AMD EPYC).", "melt and quench of the insulator on the channel with PET-MAD, 10 runs (230 atoms): 638 to 1,238 s each on 16 vCPUs (AMD EPYC, Intel Xeon).", "r²SCAN relaxation of the stack in our DFT code, 10 runs (230 atoms): 170 to 600 s each on 16 vCPUs (AMD EPYC, Intel Xeon)."]}